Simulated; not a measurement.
{"formula": "Sc4Ni3Au", "space_group": "R-3m", "property": "electric field gradients and quadrupole couplings", "method": {"name": "r²SCAN", "program": "our DFT code", "known_error": "These runs use's own PAW data, which differ from the ground state's."}, "notes": ["The gradients are for atoms at rest. Vzz is the tensor's principal value of largest size. A coupling is the size of eQVzz/h, for the isotope's tabulated quadrupole moment Q (Stone, IAEA, INDC(NDS)-0833, 2021). A site's number counts its element's sites in the structure's order.", "Spin–orbit coupling is left out, which can move the gradients at and beside Au. In our tests it moved some heavy elements' by next to nothing, and Bi's in Bi₂Se₃ by over half."], "caution": "Some of these results are doubtful; see the notes after them.", "structure": {"cell": {"a": 4.543, "c": 22.312}, "sites": [["Sc", "6c", 0, 0, 0.1198], ["Sc", "6c", 0, 0, 0.371], ["Ni", "3a", 0, 0, 0], ["Ni", "6c", 0, 0, 0.252], ["Au", "3b", 0, 0, 0.5]], "relaxed_in": "r²SCAN", "starting_structure": "a calculated one from the Alexandria database"}, "values": {"sites": {"Sc1": {"Vzz_1e21_V_per_m2": 0.15, "asymmetry": 0.0, "isotope": "45Sc", "quadrupole_coupling_size_MHz": 0.803, "highest_NQR_line_MHz": 0.172}, "Sc2": {"Vzz_1e21_V_per_m2": -0.07, "asymmetry": 0.0, "isotope": "45Sc", "quadrupole_coupling_size_MHz": 0.351, "highest_NQR_line_MHz": 0.075}, "Ni1": {"Vzz_1e21_V_per_m2": 1.55, "asymmetry": 0.0, "isotope": "61Ni", "quadrupole_coupling_size_MHz": 6.05, "highest_NQR_line_MHz": 3.03}, "Ni2": {"Vzz_1e21_V_per_m2": 0.02}, "Au": {"Vzz_1e21_V_per_m2": -3.27, "asymmetry": 0.0, "Vzz_axis": "along c (towards a neighbouring Sc)", "isotope": "197Au", "quadrupole_coupling_size_MHz": 43.2, "highest_NQR_line_MHz": 21.6}}}, "ground_state": {"method": "r²SCAN", "program": "our DFT code", "energy_above_hull_meV_per_atom": 25, "magnetic_order": "none"}, "notes_on_the_results": {"notes": ["By Löwdin's projections in our DFT code, Au's d orbitals hold 9.56 electrons, and dxy + dx²−y² − (dxz + dyz)/2 − dz² is 0.00, with z along the axis of Vzz. These counts move charge from anions to cations, so they compare only between sites with like neighbours, and to about 0.03 electron. A positive imbalance makes Vzz more positive, but uneven p orbitals, which aren't counted, often outweigh it.", "The gradient at Au is less sure than the known error says. Those of linear gold(I) were 11 to 38% too small, and those of square-planar gold(III) up to 1.9 mm/s off, most of all where the measured one is near zero.", "The gradient at Ni1 and Ni2 is less sure than the known error says. In our repeats of gradients over 0.3 × 10²¹ V/m² that passed our other checks, our DFT code's and VASP's sizes differed by over a quarter at 17 of 48 sites of Ni, against 4% of the sites of most other elements.", "At Sc1, Sc2, Ni1 and Ni2, a coarser mesh of k-points may change the gradient by up to a quarter, or by 0.04 × 10²¹ V/m² where it is small.", "At Ni2 the asymmetry comes out as 0.00, and 61Ni's coupling and highest NQR line as 0.092 and 0.046 MHz. Only Vzz is given as a value, and it shows only that the gradient is near zero, since in a metal so small a one may be mostly the k-mesh's noise."]}, "run_times": {"this_property": ["Our DFT code, r²SCAN single point with electric field gradients (8 atoms, 2,916 k-points): 2.4 min on 4 vCPUs (Intel Xeon).", "Our DFT code, r²SCAN single point with electric field gradients on a coarser k-mesh as a check (8 atoms, 1,372 k-points): 33 s on 4 vCPUs (Intel Xeon).", "Our DFT code, r²SCAN single point (8 atoms, 864 k-points): 30 s on 4 vCPUs (AMD EPYC).", "Together these used 14 vCPU-minutes."]}}